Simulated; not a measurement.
{"formula": "Mg6Ni2Rh", "space_group": "Immm", "property": "plasma frequency and Fermi velocity", "method": {"name": "r²SCAN", "program": "The DFT code and BoltzTraP2 26.3.1", "known_error": "In our tests on 28 metals, its plasma frequencies missed the measured ones by 13% in the median and were mostly too high, most of all in the magnets Fe and FeSn, at 1.7 and 2.6 times the measured."}, "notes": ["BoltzTraP2 interpolated the bands from 6346 irreducible k-points. The sums over the Fermi surface are at 300 K, without spin–orbit coupling. The plasma frequency is Drude's, unscreened. All electrons are taken to have one mean free path λ, which isn't calculated. Correlations that make electrons heavier are left out."], "values": {"plasma_frequency_eV": 3.89, "rms_fermi_velocity_1e5_m_per_s": 4.6, "resistivity_times_mean_free_path_1e-16_ohm_m2": 16.4, "lowest_plasma_frequency_eV": 3.34, "highest_plasma_frequency_eV": 4.25, "resistivity_times_mean_free_path_along_best_axis_1e-16_ohm_m2": 14.5, "resistivity_times_mean_free_path_along_worst_axis_1e-16_ohm_m2": 21.4}, "structure": {"cell": {"a": 8.205, "b": 8.411, "c": 8.827}, "sites": [["Mg", "8l", 0, 0.2144, 0.1689], ["Mg", "8m", 0.3053, 0, 0.2464], ["Mg", "8n", 0.3176, 0.2751, 0], ["Ni", "4e", 0.146, 0, 0], ["Ni", "4i", 0, 0, 0.3713], ["Rh", "2b", 0, 0.5, 0.5], ["Rh", "2d", 0.5, 0, 0.5]], "relaxed_in": "r²SCAN", "starting_structure": "a calculated one from the Alexandria database"}, "ground_state": {"method": "r²SCAN", "program": "dft", "energy_above_hull_meV_per_atom": 41, "magnetic_order": "none"}, "notes_on_the_results": {"notes": ["The plasma frequency is 4.25 eV along b, 4.02 along c and 3.34 along a, with a root mean square of 3.89. On their own k-mesh, these sums have 0.46 states per eV and atom at the Fermi level.", "The resistivity times λ is 14.5 × 10⁻¹⁶ Ω m² along c, 14.8 along b and 21.4 along a, with a harmonic mean of 16.4."]}, "run_times": {"this_property": ["r²SCAN single point with band energies, 19 runs (18 atoms, 192 k-points): from 16 s (bands at 51 k-points) to 75 s (bands at 773 k-points) on 16 vCPUs, summing to 13 min.", "BoltzTraP2, band interpolation and Boltzmann transport, 5 runs (18 atoms, 7 bands): from 3 s (51 irreducible k-points) to 30 s (2,197 irreducible k-points) on 4 vCPUs (AMD EPYC), summing to 49 s.", "BoltzTraP2, band interpolation and Boltzmann transport (18 atoms, 7 bands, 6,346 irreducible k-points): 2.5 min on 32 vCPUs (AMD EPYC).", "Together these used 4.7 vCPU-hours."]}}